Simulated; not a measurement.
{"formula": "Ca2AuN", "space_group": "Cmcm", "property": "Seebeck coefficient against doping and temperature", "of": {"carriers": "holes"}, "method": {"name": "Boltzmann equation at a constant relaxation time, on r²SCAN's bands with spin–orbit coupling", "program": "The DFT code and BoltzTraP2 26.3.1", "known_error": "In our tests on six undoped semimetals at 300 K, it had the wrong sign in four, and missed the measured coefficients by 9 to 177 μV/K. In later tests with the DFT code on ScAs and WSi₂, whose bands overlap by over 1 eV, it had the right signs, and missed their small coefficients by up to 7 μV/K. In our tests on 18 doped crystals with gaps under 1 eV in r²SCAN, it missed 76 measured coefficients by 24 μV/K in the median, and nine in ten by under 100. Our checks add no k-points between the lines that a note describes, so a value can occasionally be off by several times what they show, above all where many bands cross near an edge, as in a supercell."}, "notes": ["Each mass is that of one parabolic band with as many holes and the same conductivity or Seebeck coefficient. Those are of the holes alone, and count the undoped crystal's own among them.", "While one sign of carrier conducts, the coefficient depends on how the relaxation time changes with energy, and not on its length. The second set of values has scattering in proportion to the density of states, which in doped crystals missed measurements by more, nearly always falling short, and sometimes had the wrong sign. Among undoped semimetals it had the measured sign in CoSi, NbP, NbAs, TaAs and ScAs, but on r²SCAN's bands not in Fe₂VAl.", "Doping only moves the Fermi level in the static crystal's bands, which is crude at 10²¹ per cm³. Phonon drag and polarons are left out, and whether the crystal can be so doped or so heated isn't calculated."], "caution": "Some of these results are doubtful; see the notes after them.", "values": {"net_doping_per_cm3": [1e+18, 1e+19, 1e+20, 1e+21], "seebeck_coefficient_microvolt_per_K": {"300 K": [23, 26, 50, 16], "600 K": [2, 5, 27, 31], "900 K": [-16, -15, -1, 34]}, "seebeck_coefficient_with_scattering_by_density_of_states_microvolt_per_K": {"300 K": [-44, -42, -18, 6], "600 K": [-35, -34, -27, 6], "900 K": [-35, -35, -32, -7]}, "seebeck_coefficient_by_axis_microvolt_per_K": {"a": {"300 K": [65, 69, 85, 4], "600 K": [14, 17, 42, 19], "900 K": [-23, -21, -6, 19]}, "b": {"300 K": [121, 119, 98, 32], "600 K": [89, 91, 103, 70], "900 K": [24, 27, 54, 105]}, "c": {"300 K": [-36, -35, -21, 41], "600 K": [-19, -18, -5, 58], "900 K": [-3, -2, 7, 61]}}, "conductivity_over_relaxation_time_1e18_per_ohm_m_s": {"300 K": [28, 28, 32, 84], "600 K": [39, 40, 41, 76], "900 K": [51, 51, 51, 70]}, "conductivity_over_relaxation_time_by_axis_1e18_per_ohm_m_s": {"a": {"300 K": [47, 48, 63, 170], "600 K": [74, 74, 80, 150], "900 K": [100, 100, 100, 140]}, "b": {"300 K": [0.69, 0.72, 1.0, 3.0], "600 K": [0.92, 0.94, 1.1, 3.1], "900 K": [1.4, 1.4, 1.5, 3.2]}, "c": {"300 K": [35, 35, 31, 75], "600 K": [43, 43, 42, 71], "900 K": [50, 50, 50, 70]}}, "undoped_seebeck_coefficient_microvolt_per_K": {"300 K": 22, "600 K": 2, "900 K": -16}, "undoped_seebeck_coefficient_with_scattering_by_density_of_states_microvolt_per_K": {"300 K": -44, "600 K": -35, "900 K": -35}, "undoped_seebeck_coefficient_by_axis_microvolt_per_K": {"a": {"300 K": 65, "600 K": 13, "900 K": -23}, "b": {"300 K": 121, "600 K": 89, "900 K": 24}, "c": {"300 K": -36, "600 K": -19, "900 K": -3}}, "undoped_conductivity_over_relaxation_time_1e18_per_ohm_m_s": {"300 K": 28, "600 K": 39, "900 K": 51}, "undoped_conductivity_over_relaxation_time_by_axis_1e18_per_ohm_m_s": {"a": {"300 K": 47, "600 K": 74, "900 K": 100}, "b": {"300 K": 0.69, "600 K": 0.92, "900 K": 1.4}, "c": {"300 K": 35, "600 K": 44, "900 K": 50}}, "undoped_carriers_of_each_sign_per_cm3": {"300 K": 8.4e+19, "600 K": 1.5e+20, "900 K": 2.3e+20}, "fermi_level_below_the_valence_band_top_eV": {"300 K": [0.04, 0.04, 0.06, 0.22], "600 K": [0.02, 0.03, 0.05, 0.21], "900 K": [0.01, 0.02, 0.04, 0.2]}, "conductivity_mass_in_electron_masses": {"300 K": [0.18, 0.18, 0.19, 0.34], "600 K": [0.24, 0.24, 0.24, 0.38], "900 K": [0.3, 0.31, 0.31, 0.45]}, "seebeck_mass_in_electron_masses": {"300 K": [1.4, 1.4, 1.5, 0.53], "600 K": [1.2, 1.2, 1.2, 0.65], "900 K": [1.0, 1.0, 1.0, 0.69]}, "highest_power_factor_over_relaxation_time_1e10_W_per_m_K2_s": {"300 K": 16, "600 K": 17, "900 K": 9.3}, "doping_at_that_power_factor_per_cm3": {"300 K": 3e+20, "600 K": 5e+20, "900 K": 8e+20}, "seebeck_coefficient_at_that_power_factor_microvolt_per_K": {"300 K": 60, "600 K": 54, "900 K": 38}, "overlap_of_these_bands_eV": 0.09}, "structure": {"cell": {"a": 3.532, "b": 18.121, "c": 4.915}, "sites": [["Ca", "4c", 0, 0.1044, 0.25], ["Ca", "4c", 0, 0.2838, 0.25], ["Au", "4c", 0, 0.4596, 0.25], ["N", "4c", 0, 0.6933, 0.25]], "relaxed_in": "r²SCAN", "starting_structure": "a measured one from the Crystallography Open Database"}, "ground_state": {"method": "r²SCAN", "program": "dft", "energy_above_hull_meV_per_atom": 0, "magnetic_order": "none"}, "notes_on_the_results": {"notes": ["The undoped crystal's own electrons and holes change the coefficient by 10 μV/K or more up to 10²⁰ per cm³ at 300 K, up to 10²⁰ at 600 K and up to 10²¹ at 900 K, and the second set's often at heavier doping and lower temperature too. Those values, of which some even have their sign reversed, hang on the overlap, and on giving electrons and holes the same relaxation time. r²SCAN can close a real gap. HSE06 gives these bands no gap.", "The bands have an overlap of 0.09 eV, against an overlap of 0.18 eV without spin–orbit coupling. A narrow gap or an overlap can change much with the method, and these results with it.", "Within 0.3 eV of their top, the valence bands have maxima at a point near k = (0.4, 0.99, 0.15) (4 valleys). Here k is in the reciprocal axes of the conventional cell. Valleys with a barrier of under 15 meV between them count as one. Where two bands cross, the interpolation can make the crossing look like a valley.", "The sums count the calculated bands' states within 1.2 eV of the band edges, with BoltzTraP2's limit on the Fermi function's argument (fd._FD_XMAX) set to 60. For the second set, our script finds the mean squared velocity at each energy in bins of 0.005 meV, on up to eight randomly shifted k-meshes.", "BoltzTraP2 interpolated the bands from 1,186 k-points that symmetry leaves distinct, and misses further points near the edges by about 3 meV. The crystal's lattice planes lie up to 9.1 Å apart, so each k-point near a band edge was put on a line of 16 across the zone, at right angles to those planes. As a check, the sums were repeated with lines of half as many, and with a Fourier series that is smoother from one line to the next, and on a coarser mesh of the interpolated bands, each time with other random shifts. That changes the given tables of Seebeck coefficients and conductivities by 3% or less, with a coefficient's size taken as at least 86 μV/K and at most 500.", "If the real crystal has a gap, even HSE06 may leave it too narrow or closed, since the structure was relaxed without one, which can move the bonds that set it.", "The undoped values hang on the overlap, and the coefficient above all on the assumption that electrons and holes have the same relaxation time. At 300 and 600 K the two sets disagree even in its sign, so the bands alone don't settle it.", "The values without an axis are for grains of all orientations side by side. It can conduct under 5% as well along b as it does at best, so the coefficient there is of little use, and a few carriers of the other sign can set it.", "The highest power factor is sought among the dopings of 10¹⁷ to 10²¹ per cm³ that give the coefficient the carriers' own sign, and leave the Fermi level within 0.5 eV of the overlap. At 300, 600 and 900 K its coefficient is under 100 μV/K in size, so the carriers' own conduction of heat would leave a poor thermoelectric.", "The remaining notes are on the crystal's structure and ground state.", "The ground state's bands, in r²SCAN, touch or overlap only slightly, and that functional can close a real gap."]}, "run_times": {"this_property": ["r²SCAN+SOC single point with band energies, 4 runs (8 atoms, 120 k-points): from 17 s (bands at 62 k-points) to 57 s (bands at 274 k-points) on 16 vCPUs (AMD EPYC), summing to 2.2 min.", "r²SCAN+SOC single point with band energies, 2 runs (8 atoms, 120 k-points): 86 s (bands at 243 k-points) and 1.7 min (bands at 244 k-points) on 4 vCPUs (Intel Xeon).", "BoltzTraP2, band interpolation and Boltzmann transport, 4 runs (8 atoms, 7 bands): from 54 s to 95 s (both of those: 1,186 irreducible k-points) on 4 vCPUs (AMD EPYC), summing to 5.2 min.", "BoltzTraP2, band interpolation and search for valleys (8 atoms, 7 bands, 705 irreducible k-points): 28 s on 4 vCPUs (AMD EPYC).", "Together these used 71 vCPU-minutes."]}}